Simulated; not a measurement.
{"material": "amorphous Y₀.₇Pr₀.₃O₁.₅ on monolayer MoS₂", "family": "amorphous insulators on monolayer channels", "design": {"channel": "MoS2", "host": "Y", "guest": "Pr", "share": 0.3, "nitrogen": 0}, "what": "one periodic stack of partly crystallised Y₀.₇Pr₀.₃O₁.₅ and monolayer MoS₂, with two interfaces", "formula": "Mo12Pr12Y28H8O64S24", "method": "A stack is periodic, with one perfect trigonal prismatic sheet of 12 formula units between the two faces of a film of the insulator. The film was melted and quenched alone by the learned potential PET-MAD, with every mass set to 25 u, and four hydrogens on each face, which extra anions balance (two H₂O in an oxide). Restraints kept it within 21 Å, the anions apart, and each hydrogen on an anion near its face. That potential, with D3's dispersion, laid the sheet on the film and set the stack's height. Then r²SCAN+rVV10 relaxed its atoms for up to about eight steps at Γ, and r²SCAN at one other k-point lined up the sheet and the film's middle by the potentials at their atoms. The insulator's edges are medians over 6 cells of the glass alone, which PET-MAD quenched and r²SCAN relaxed. They are from PBE0 with 1/ε∞ of exact exchange, in one snapshot of PET-MAD's zero-point and 300 K vibrations. The sheet is cut from the 2H crystal, as r²SCAN+rVV10 relaxes that. Its edges are the free sheet's in HSE06, each moved as spin–orbit coupling moves r²SCAN's. The code is our DFT code, but for the crystal, the spin–orbit shifts and the glass's ε∞, which are VASP's.", "check_against_measurements": {"summary": "This method failed its check, against 20 barriers for holes by photoemission on MoS₂ and WS₂ of one or more layers. A change of insulator was 1.31 eV off (root mean square), where 0.5 was allowed and predicting no change gives 1.28. The values were 1.0 eV off, and the worst, one each of TiO₂ and ZnO, 2.5 eV. Three changes of channel on silica were 0.95 eV off, against 0.57. Six conduction edges by internal photoemission were from 0.4 eV too low to 1.4 eV too high. These figures are from before hydrogen was tethered to the anions in the melt. The channel's gap, which the barrier for electrons subtracts, is unchecked, as are the density, the permittivity and the bonds.", "properties": {}}, "known_limit": "Where our DFT code holds a lanthanide's 4f shell in the core, it uses pslibrary's PAW files with an added f projector. That projector was set by agreement with VASP, so a repeat in VASP isn't wholly independent.", "caveats": ["The barriers rest on the dipoles of the film's faces, which the potential and the assumed amount of hydrogen set, and the standard errors leave that out. The potential feels no long-range field, and nothing keeps a film unpolarised. So a stack's barriers are for the film's middle, between faces whose own can differ by 2 eV. An insulator that is grown on a sheet may meet it quite differently, and its screening of the sheet's gap isn't included.", "A stack has a gap if r²SCAN gives it over 0.3 eV at its one k-point. The others are averaged in, and the mean is unsound if they are the majority.", "The learned potential treated Pr as La. DFT has Pr with its 4f shell in the core, so the edges leave out any 4f levels.", "By our own rule, a cell is partly crystallised if its cations' strongest Bragg peak is over half a perfect crystal's. Glassy ones have 0.15 to 0.4 of it, and some lie between.", "The hybrid's gaps of these glasses can miss those of real films by about 2 eV either way. Silica's is 9.9 eV against a measured 8.9 (Afanas'ev and Stesmans, 2000).", "The quick quench leaves defects in some films, such as molecules of water, or silicon with under four anions."], "caution": "Some of these results are doubtful; see the notes after them.", "this_stack": {"electron_barrier_ev": 3.625, "hole_barrier_ev": -0.264, "r2scan_gap_at_one_k_point_ev": 0.749}, "mean_of_all_stacks": {"electron_barrier_ev": 3.419, "hole_barrier_ev": -0.062, "percent_with_a_gap": 100.0}, "partly_crystallised": true, "strongest_bragg_peak_of_the_cations": 0.767, "closest_pair_across_without_hydrogen": {"atoms": "S–O", "angstrom": 2.83}, "hydrogens_on_no_anion": 0, "oxygens_with_two_or_more_hydrogens": 0, "quench_ps": 13.8, "structure_from_learned_potential": {"lattice_angstrom": [[11.0, 0.0, 0.0], [-5.5, 9.526, 0.0], [0.0, 0.0, 23.8]], "sites_fractional": [["Mo", 0.1531, 0.6652, 0.0573], ["S", 0.8203, 0.3336, 0.9894], ["S", 0.8186, 0.3313, 0.1203], ["Mo", 0.3185, 0.9967, 0.0565], ["S", 0.9856, 0.6674, 0.9937], ["S", 0.984, 0.6632, 0.1222], ["Mo", 0.1522, 0.1657, 0.0557], ["S", 0.821, 0.8325, 0.9909], ["S", 0.8173, 0.8332, 0.1221], ["Mo", 0.3194, 0.498, 0.055], ["S", 0.9862, 0.1648, 0.9903], ["S", 0.9864, 0.1666, 0.121], ["Mo", 0.4873, 0.8318, 0.0559], ["S", 0.1534, 0.5014, 0.9906], ["S", 0.1535, 0.4974, 0.1213], ["Mo", 0.485, 0.3312, 0.0546], ["S", 0.1511, 0.9962, 0.9917], ["S", 0.1547, 0.0015, 0.1222], ["Mo", 0.6528, 0.6652, 0.0556], ["S", 0.3179, 0.3309, 0.9895], ["S", 0.3196, 0.3326, 0.1202], ["Mo", 0.8206, 0.0, 0.0557], ["S", 0.4869, 0.6656, 0.9901], ["S", 0.4859, 0.6639, 0.1205], ["Mo", 0.6545, 0.165, 0.0548], ["S", 0.3185, 0.8306, 0.9912], ["S", 0.3211, 0.8319, 0.1222], ["Mo", 0.8178, 0.4973, 0.056], ["S", 0.4843, 0.1614, 0.9909], ["S", 0.4873, 0.1651, 0.119], ["Mo", 0.9851, 0.8327, 0.058], ["S", 0.6541, 0.5, 0.99], ["S", 0.6504, 0.4965, 0.1204], ["Mo", 0.986, 0.3318, 0.0552], ["S", 0.6538, 0.9974, 0.9902], ["S", 0.6547, 0.9999, 0.1206], ["Y", 0.1753, 0.0566, 0.7026], ["O", 0.1014, 0.6639, 0.2424], ["Pr", 0.1233, 0.274, 0.4125], ["O", 0.3064, 0.7077, 0.8065], ["Y", 0.5333, 0.6117, 0.4709], ["O", 0.1467, 0.2286, 0.5102], ["O", 0.1023, 0.3285, 0.8663], ["O", 0.3367, 0.4956, 0.4205], ["O", 0.6806, 0.3558, 0.7732], ["O", 0.8557, 0.0965, 0.4596], ["O", 0.5385, 0.4808, 0.545], ["Y", 0.6698, 0.1748, 0.2868], ["O", 0.9672, 0.4622, 0.7967], ["Y", 0.3267, 0.8052, 0.2603], ["O", 0.9385, 0.8779, 0.4382], ["O", 0.8886, 0.0849, 0.5802], ["O", 0.8998, 0.9002, 0.3112], ["Y", 0.8064, 0.4877, 0.8467], ["O", 0.1395, 0.4184, 0.3332], ["Pr", 0.2217, 0.625, 0.4598], ["O", 0.4693, 0.4162, 0.3124], ["Y", 0.3157, 0.3523, 0.5744], ["Y", 0.7208, 0.5616, 0.3424], ["O", 0.6188, 0.8678, 0.6394], ["Pr", 0.6413, 0.9606, 0.5326], ["O", 0.2242, 0.9461, 0.2917], ["O", 0.0285, 0.4109, 0.4538], ["Y", 0.3216, 0.9936, 0.5183], ["O", 0.097, 0.8874, 0.7735], ["O", 0.3212, 0.7369, 0.3478], ["O", 0.2375, 0.9071, 0.6643], ["O", 0.2453, 0.8632, 0.4372], ["O", 0.306, 0.0269, 0.863], ["O", 0.0302, 0.0487, 0.8589], ["Pr", 0.4833, 0.716, 0.7411], ["O", 0.4278, 0.6751, 0.2498], ["Y", 0.6383, 0.3468, 0.5684], ["O", 0.275, 0.2598, 0.6602], ["Y", 0.5202, 0.131, 0.805], ["O", 0.8832, 0.3113, 0.2483], ["Pr", 0.7514, 0.2537, 0.4267], ["O", 0.5691, 0.3167, 0.8711], ["O", 0.7836, 0.3848, 0.3423], ["Pr", 0.9994, 0.8041, 0.2507], ["Y", 0.0052, 0.4988, 0.3057], ["O", 0.5402, 0.0706, 0.4714], ["O", 0.9739, 0.6401, 0.701], ["O", 0.6167, 0.7111, 0.343], ["Y", 0.8338, 0.0236, 0.6672], ["Pr", 0.4961, 0.0481, 0.6478], ["O", 0.5282, 0.249, 0.2461], ["O", 0.8334, 0.6889, 0.8278], ["O", 0.5133, 0.1373, 0.3561], ["O", 0.2619, 0.6323, 0.6953], ["Y", 0.3636, 0.1704, 0.3165], ["O", 0.6425, 0.3197, 0.6604], ["Y", 0.8637, 0.7665, 0.7409], ["O", 0.0302, 0.6486, 0.8834], ["Y", 0.9746, 0.0066, 0.5183], ["Y", 0.1838, 0.3824, 0.6998], ["O", 0.6925, 0.5709, 0.4302], ["Y", 0.6433, 0.6679, 0.6093], ["O", 0.9079, 0.237, 0.708], ["O", 0.4029, 0.8868, 0.5702], ["Pr", 0.5071, 0.3958, 0.7123], ["O", 0.2074, 0.1268, 0.3805], ["O", 0.6979, 0.1737, 0.5799], ["O", 0.9599, 0.9089, 0.6637], ["O", 0.9595, 0.6783, 0.3393], ["O", 0.3605, 0.5985, 0.5257], ["O", 0.3703, 0.1772, 0.7605], ["O", 0.8099, 0.6051, 0.5897], ["O", 0.6582, 0.6388, 0.7052], ["O", 0.5604, 0.8228, 0.4431], ["O", 0.1038, 0.6283, 0.558], ["Y", 0.1419, 0.5514, 0.8537], ["O", 0.7935, 0.9298, 0.7556], ["Y", 0.2053, 0.7733, 0.7406], ["Y", 0.8494, 0.4035, 0.7144], ["Y", 0.3731, 0.5651, 0.331], ["O", 0.086, 0.8933, 0.5422], ["O", 0.7044, 0.047, 0.3542], ["O", 0.7297, 0.7868, 0.5275], ["O", 0.361, 0.4615, 0.7652], ["O", 0.7923, 0.4048, 0.5003], ["O", 0.4117, 0.1815, 0.5706], ["O", 0.7422, 0.635, 0.2472], ["Y", 0.0977, 0.895, 0.3806], ["Pr", 0.6589, 0.828, 0.2587], ["Pr", 0.8687, 0.652, 0.4946], ["O", 0.4686, 0.9624, 0.7399], ["O", 0.1081, 0.1869, 0.7559], ["Y", 0.0326, 0.7512, 0.6166], ["Y", 0.4698, 0.9355, 0.3952], ["O", 0.7165, 0.1257, 0.8431], ["Pr", 0.2564, 0.2325, 0.8328], ["Y", 0.7734, 0.9101, 0.3936], ["Y", 0.9106, 0.1193, 0.8038], ["O", 0.5508, 0.9661, 0.2501], ["Y", 0.2926, 0.648, 0.6028], ["O", 0.4242, 0.5425, 0.64], ["O", 0.1423, 0.4043, 0.6094], ["Pr", 0.9563, 0.3175, 0.5493], ["Y", 0.0438, 0.855, 0.8612], ["H", 0.9334, 0.2933, 0.2196], ["H", 0.7057, 0.566, 0.2176], ["H", 0.494, 0.4204, 0.2732], ["H", 0.5152, 0.2358, 0.2062], ["H", 0.7085, 0.1096, 0.883], ["H", 0.5421, 0.2968, 0.9099], ["H", 0.071, 0.2812, 0.902], ["H", 0.335, 0.0269, 0.9012]]}, "structure_after_r2scan": {"lattice_angstrom": [[11.0, 0.0, 0.0], [-5.5, 9.526, 0.0], [0.0, 0.0, 23.8]], "sites_fractional": [["Mo", 0.1074, 0.6402, 0.061], ["S", 0.7765, 0.3081, 0.9948], ["S", 0.7736, 0.3043, 0.1262], ["Mo", 0.2737, 0.9709, 0.0595], ["S", 0.9392, 0.6379, 0.9957], ["S", 0.9407, 0.6397, 0.127], ["Mo", 0.1082, 0.1402, 0.0593], ["S", 0.7745, 0.8057, 0.9938], ["S", 0.7733, 0.8088, 0.1255], ["Mo", 0.2743, 0.4734, 0.0594], ["S", 0.9428, 0.1424, 0.9936], ["S", 0.9416, 0.1396, 0.1252], ["Mo", 0.4422, 0.8067, 0.059], ["S", 0.1073, 0.4759, 0.9947], ["S", 0.1087, 0.4737, 0.1264], ["Mo", 0.4401, 0.3064, 0.0599], ["S", 0.1063, 0.9707, 0.9939], ["S", 0.1081, 0.9732, 0.1254], ["Mo", 0.6071, 0.6402, 0.0598], ["S", 0.2751, 0.3066, 0.9937], ["S", 0.2737, 0.3066, 0.1255], ["Mo", 0.7751, 0.9743, 0.0584], ["S", 0.4411, 0.6393, 0.9934], ["S", 0.4405, 0.6398, 0.1249], ["Mo", 0.6089, 0.1388, 0.0592], ["S", 0.2728, 0.8041, 0.9939], ["S", 0.277, 0.8071, 0.1258], ["Mo", 0.7736, 0.4726, 0.0614], ["S", 0.4409, 0.139, 0.9947], ["S", 0.4403, 0.1374, 0.1238], ["Mo", 0.9398, 0.8051, 0.0604], ["S", 0.6085, 0.4741, 0.995], ["S", 0.6053, 0.4728, 0.1259], ["Mo", 0.9419, 0.3075, 0.0605], ["S", 0.6083, 0.9734, 0.9926], ["S", 0.6094, 0.9729, 0.1244], ["Y", 0.1897, 0.072, 0.6981], ["O", 0.1159, 0.6604, 0.2428], ["Pr", 0.138, 0.2799, 0.4102], ["O", 0.3185, 0.7194, 0.804], ["Y", 0.5481, 0.614, 0.4692], ["O", 0.1513, 0.2409, 0.5096], ["O", 0.1605, 0.3736, 0.8769], ["O", 0.3493, 0.4951, 0.4192], ["O", 0.6894, 0.3798, 0.7724], ["O", 0.865, 0.1058, 0.4553], ["O", 0.5501, 0.4865, 0.5456], ["Y", 0.6866, 0.1769, 0.2858], ["O", 0.9746, 0.4665, 0.799], ["Y", 0.3401, 0.8059, 0.2616], ["O", 0.9573, 0.8849, 0.4383], ["O", 0.8966, 0.0869, 0.5765], ["O", 0.914, 0.8984, 0.3145], ["Y", 0.8244, 0.5096, 0.8446], ["O", 0.1587, 0.4119, 0.327], ["Pr", 0.2368, 0.6298, 0.4569], ["O", 0.4916, 0.4173, 0.3121], ["Y", 0.325, 0.3702, 0.5714], ["Y", 0.7373, 0.5691, 0.3435], ["O", 0.6271, 0.8723, 0.6374], ["Pr", 0.6544, 0.9673, 0.5315], ["O", 0.24, 0.9502, 0.2911], ["O", 0.0363, 0.4186, 0.4428], ["Y", 0.335, 0.9949, 0.5175], ["O", 0.1129, 0.9048, 0.7705], ["O", 0.3308, 0.7313, 0.3485], ["O", 0.2515, 0.9229, 0.6605], ["O", 0.2589, 0.8632, 0.4356], ["O", 0.3188, 0.0612, 0.8619], ["O", 0.0343, 0.0692, 0.8551], ["Pr", 0.5084, 0.7334, 0.731], ["O", 0.4474, 0.6823, 0.2504], ["Y", 0.6536, 0.3532, 0.567], ["O", 0.2916, 0.2757, 0.6562], ["Y", 0.5305, 0.1464, 0.8023], ["O", 0.9066, 0.3075, 0.2509], ["Pr", 0.7639, 0.2626, 0.4268], ["O", 0.6221, 0.3185, 0.8789], ["O", 0.798, 0.3875, 0.3407], ["Pr", 0.0125, 0.8009, 0.2526], ["Y", 0.0231, 0.4993, 0.3095], ["O", 0.5537, 0.075, 0.4697], ["O", 0.9849, 0.6501, 0.7007], ["O", 0.6279, 0.7078, 0.3477], ["Y", 0.8416, 0.0328, 0.6632], ["Pr", 0.5113, 0.0624, 0.6448], ["O", 0.5456, 0.2531, 0.2446], ["O", 0.8511, 0.7117, 0.8263], ["O", 0.5347, 0.1381, 0.3555], ["O", 0.2769, 0.6506, 0.6908], ["Y", 0.3824, 0.1729, 0.3179], ["O", 0.6535, 0.3239, 0.6594], ["Y", 0.8773, 0.7759, 0.7376], ["O", 0.0453, 0.6702, 0.8851], ["Y", 0.9897, 0.0119, 0.5176], ["Y", 0.2107, 0.4076, 0.6964], ["O", 0.7122, 0.5759, 0.4309], ["Y", 0.6572, 0.6759, 0.6057], ["O", 0.8834, 0.225, 0.7114], ["O", 0.4205, 0.8935, 0.5684], ["Pr", 0.5192, 0.4071, 0.7079], ["O", 0.227, 0.1318, 0.3808], ["O", 0.7184, 0.1847, 0.5787], ["O", 0.9731, 0.9187, 0.661], ["O", 0.977, 0.6816, 0.3386], ["O", 0.3724, 0.5961, 0.5258], ["O", 0.3825, 0.191, 0.7563], ["O", 0.8251, 0.6158, 0.5881], ["O", 0.6734, 0.6503, 0.7006], ["O", 0.5685, 0.8239, 0.4437], ["O", 0.1202, 0.6454, 0.5486], ["Y", 0.1569, 0.5694, 0.8524], ["O", 0.7897, 0.9278, 0.7501], ["Y", 0.233, 0.7967, 0.7385], ["Y", 0.8548, 0.4104, 0.7141], ["Y", 0.389, 0.562, 0.329], ["O", 0.1005, 0.9016, 0.5413], ["O", 0.7057, 0.0171, 0.3426], ["O", 0.7449, 0.7955, 0.5238], ["O", 0.3755, 0.4715, 0.7641], ["O", 0.8114, 0.4117, 0.5002], ["O", 0.4315, 0.1805, 0.5702], ["O", 0.7563, 0.651, 0.2465], ["Y", 0.1127, 0.9011, 0.38], ["Pr", 0.6796, 0.8438, 0.2673], ["Pr", 0.8954, 0.6614, 0.4953], ["O", 0.4784, 0.9756, 0.7386], ["O", 0.1111, 0.2011, 0.7489], ["Y", 0.0461, 0.7648, 0.6173], ["Y", 0.4821, 0.9354, 0.3953], ["O", 0.7211, 0.1291, 0.8381], ["Pr", 0.2608, 0.2523, 0.8242], ["Y", 0.7852, 0.9077, 0.3977], ["Y", 0.9025, 0.1192, 0.7957], ["O", 0.5585, 0.9761, 0.2428], ["Y", 0.3033, 0.6618, 0.5987], ["O", 0.4342, 0.5555, 0.6417], ["O", 0.1492, 0.4166, 0.6081], ["Pr", 0.9696, 0.3193, 0.5435], ["Y", 0.0579, 0.8784, 0.8571], ["H", 0.9765, 0.2832, 0.2405], ["H", 0.7057, 0.5766, 0.2197], ["H", 0.5167, 0.4135, 0.2733], ["H", 0.5139, 0.2028, 0.2096], ["H", 0.7357, 0.1708, 0.8749], ["H", 0.579, 0.298, 0.9155], ["H", 0.0924, 0.2922, 0.8977], ["H", 0.3472, 0.0663, 0.9007]]}, "definitions": "The barrier for holes is the channel's valence edge less the insulator's, and that for electrons is the insulator's conduction edge less the channel's. By our own rule, the glass's valence edge passes over one filled level for every 20 anions, which in oxides usually puts it 0.2 to 0.7 eV under the highest, and with nitrogen can put it further. Its conduction edge passes over up to as many empty levels that are spread over fewer than ten atoms.", "notes_on_the_results": {"caveats": ["Half or more of this design's stacks partly crystallised, so its mean barriers aren't those of a wholly amorphous insulator."]}, "run_times": ["r²SCAN and HSE06 on the channel in our DFT code, 2 runs (3 to 12 atoms): 8 to 30 s each on 16 vCPUs (AMD EPYC, Intel Xeon).", "melt, quench and vibrations of the glass with PET-MAD, 6 runs (100 atoms): 1,886 to 2,289 s each on 4 vCPUs (AMD EPYC).", "r²SCAN relaxation of the glass in our DFT code, 6 runs (100 atoms): 121 to 597 s each on 16 vCPUs (AMD EPYC, Intel Xeon).", "levels of the glass in our DFT code, once with HSE06 and twice with dielectric-dependent PBE0, 6 runs (100 atoms): 239 to 420 s each on 16 vCPUs (AMD EPYC, Intel Xeon).", "melt and quench of the film with PET-MAD, 16 runs (112 atoms): 1,310 to 2,266 s each on 4 vCPUs (AMD EPYC).", "relaxation of the sheet on the film with PET-MAD and D3, 16 runs (148 atoms): 244 to 1,147 s each on 4 vCPUs (AMD EPYC, Intel Xeon).", "r²SCAN+rVV10 relaxation of the stack in our DFT code, 16 runs (148 atoms): 97 to 391 s each on 16 vCPUs (AMD EPYC, Intel Xeon)."]}